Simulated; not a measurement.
{"formula": "YBe3As3", "space_group": "R-3", "property": "refractive index and optical absorption", "method": {"name": "r²SCAN by independent particles, moved to HSE06's gap, without excitons, local fields, phonons or spin–orbit coupling", "program": "dft", "known_error": "In our tests on 54 crystals with direct gaps over 1.2 eV, it missed the refractive index measured below the gap by 3% on average, while Abbe numbers were about a quarter too high, and absorption near the edge was often only half the measured."}, "caution": "Some of these results are doubtful; see the notes after them.", "values": {"refractive_index_at_long_wavelengths": 3.33, "electronic_permittivity": 11.1, "refractive_index_at_589_nm": 4.34, "refractive_index_at_589_nm_by_polarisation": {"across c": 4.09, "along c": 4.83}, "birefringence_at_long_wavelengths": 0.328, "birefringence_at_589_nm": 0.743, "abbe_number": null, "onset_of_direct_absorption_at_1_per_μm_eV": 1.64, "onset_above_band_gap_eV": 0.9, "onset_of_direct_absorption_at_10_per_μm_eV": 2.14, "direct_absorption_at_589_nm_per_μm": 8.3, "efficiency_of_an_ideal_solar_cell_0.5_μm_thick_by_direct_absorption_percent": 10.2}, "structure": {"cell": {"a": 6.623, "c": 19.808}, "sites": [["Y", "6c", 0, 0, 0.1663], ["Be", "18f", 0.0007, 0.3302, 0.9581], ["As", "18f", 0.0009, 0.3292, 0.409]], "relaxed_in": "r²SCAN", "starting_structure": "a calculated one from the Alexandria database"}, "ground_state": {"method": "r²SCAN", "program": "dft", "energy_above_hull_meV_per_atom": 0, "magnetic_order": "none"}, "notes_on_the_results": {"notes": ["Every transition is moved up by 0.29 eV, which makes the least direct gap 1.47 eV, as in HSE06. The band gap in HSE06 is 0.73 eV, and without phonons nothing is absorbed between the two.", "The transition across r²SCAN's least direct gap, at Γ, is weak: its Kane energy 2|p|²/m is 0.69 eV, as a mean over polarisations (1.0 across c and 0.00 along c). That is summed over the 2 transitions within about 0.03 eV of the lowest. The first transition at that point whose mean Kane energy is 1 eV or more lies 0.18 eV higher.", "Some polarisation reaches 1 per μm at 1.62 eV, and at 1.78 eV all of them do, a spread of 0.15 eV. By axis, it is first reached at 1.78 eV across c and 1.62 eV along c.", "Up to 8 eV, the mean ε₂, smoothed by 0.1 eV, has peaks of 12 at 2.5 eV, 14 at 4.2 eV and 13 at 6.1 eV.", "Light of 589 nm lies above the direct gap, so the index there is the real part of a complex one, which we haven't tested and which can change fast with the wavelength. The mean index doesn't rise from 656 nm to 486, where it is 4.00 and 3.82, so it has no Abbe number.", "Sunlight (AM1.5G) offers 58.7 mA/cm² above the band gap of 0.73 eV, of which a film 500 nm thick on a mirror, with no reflection at its front, absorbs 25.6 by direct transitions. With only the radiative loss of a perfect absorber with that gap, a film's efficiency would be 10.2%. With so indirect a gap a real film also absorbs with a phonon's help, as silicon does, and could be far more efficient.", "Spin–orbit coupling, which is left out, narrows the least direct gap by 0.12 eV, and may move the onsets by as much.", "The onsets share the error of HSE06's gap. In our tests on 27 semiconductors to which it gave under 1 eV, HSE06 missed the measured gap by 0.2 eV on average.", "The remaining notes are on the crystal's structure and ground state.", "In r²SCAN, a gap as narrow as this crystal's is often half the real one, or less."]}, "run_times": {"this_property": ["HSE06 single point (14 atoms, 4×4×4 k-mesh): 18 s on 16 vCPUs (AMD EPYC).", "r²SCAN single point with independent-particle optics (14 atoms, 162 k-points, 81-point k-mesh for the optics, 123 bands, k·p interpolation between the k-points): 90 s on 4 vCPUs (Intel Xeon).", "r²SCAN single point with independent-particle optics (14 atoms, 162 k-points, 1 k-point for the optics, 30 empty bands): 26 s on 4 vCPUs (Intel Xeon).", "Together these used 13 vCPU-minutes."]}}